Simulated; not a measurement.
{"formula": "VPd4Pt4", "space_group": "I4/mmm", "property": "optical response and colour of a metal", "method": {"name": "r²SCAN", "program": "dft", "known_error": "In our tests on 21 metals, its reflectance near 633 nm missed the measured one by 4 percentage points in the median, but by 19 to 28 in copper, TiN and AuAl₂, and in an earlier test by 38 in VN."}, "notes": ["The spectrum is that of independent particles, without local fields or spin–orbit coupling. The free electrons' damping isn't calculated, but taken as 0.1 eV. The transitions between bands are smeared by 0.1 eV, and their lifetimes, which would smooth peaks and dips, are left out.", "A reflectance is a flat surface's at normal incidence, and the colour is that of its mirror reflection in daylight. They and ε are means over polarisations. The film is free-standing and has that mean ε, and the sunlight is AM1.5G. The sphere is far smaller than the wavelength, and a value for a range is a mean over photon energy.", "The lowest plasmon is taken as the first energy at which ε₁ rises through zero with an ε₂ under 2, or under 5 if that zero is sharp."], "values": {"unscreened_plasma_energy_of_free_electrons_eV": 4.8, "least_unscreened_plasma_energy_over_polarisations_eV": 4.53, "polarisation_of_plasmon_and_onset": "none, as they are those of the mean ε", "lowest_plasmon_eV": null, "interband_onset_eV": null, "reflectance_percent": {"450 nm": 71, "550 nm": 75, "633 nm": 76, "650 nm": 77}, "permittivity_at_633_nm": {"ε1": -25, "ε2": 31}, "interband_ε2": {"0.5 eV": 107, "0.75 eV": 86, "1 eV": 96, "1.25 eV": 73, "1.5 eV": 56, "2 eV": 30, "3 eV": 13, "5 eV": 4.8}, "plasmonic_quality_−ε1/ε2_at_633_nm": 0.79, "colour_CIELAB": {"L*": 89, "a*": 0, "b*": 3, "C*": 3}, "sunlight_absorbed_by_an_opaque_piece_percent": 24, "daylight_through_a_10_nm_film_percent": 14, "width_of_hyperbolic_range_eV": 0.0, "absorption_of_a_small_sphere_in_water_um2_per_um3": {"400 to 700 nm": 9.5, "700 to 1350 nm": 2.0}, "mean_interband_ε2_from_800_to_2500_nm": 82}, "structure": {"cell": {"a": 8.282, "c": 3.884}, "sites": [["V", "2a", 0, 0, 0], ["Pd", "8i", 0.3288, 0, 0], ["Pt", "8h", 0.3387, 0.3387, 0]], "relaxed_in": "r²SCAN", "starting_structure": "a calculated one, made by putting other elements into a structure from the Materials Project or the Crystallography Open Database and relaxing it with the learned potential PET-OMat"}, "ground_state": {"method": "r²SCAN", "program": "dft", "energy_above_hull_meV_per_atom": 10, "magnetic_order": "none"}, "notes_on_the_results": {"notes": ["The free electrons' plasma energy is 4.80 eV (4.9 across c and 4.5 along c). The mean ε₁ first rises through zero at 0.85 eV, but with an ε₂ of 91 that is too damped to count as a plasmon. The mean ε has no plasmon up to 24 eV.", "The mean ε₂ of the transitions between bands is already over 1 at 0.3 eV, the lowest energy that is looked at, so no onset is given.", "The absorption of a small sphere of it in water has no strong, clear peak between 0.5 and 5 eV, but rises to 112 μm² per μm³ by 5 eV. The sphere's plasmon needs ε₁ near −3.5 and a small ε₂.", "From 0.71 eV to 1.00 eV, ε₁ is negative for one polarisation and positive for another. But to count as hyperbolic it has to be larger in size than ε₂ in both, and no such range is 0.05 eV wide. Within that stretch it comes nearest at 0.81 eV, where ε is −7.2 + 90i across c and 7.0 + 92i along c."]}, "run_times": {"this_property": ["r²SCAN single point with independent-particle optics (9 atoms, 648 k-points, 168 bands, k·p interpolation between the k-points): 2.6 min on 4 vCPUs (AMD EPYC)."]}}